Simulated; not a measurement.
{"formula": "LaAuZnP2", "space_group": "P3m1", "property": "orbital make-up of the electronic states", "method": {"name": "r²SCAN, with Löwdin's projections of the states", "program": "our DFT code", "known_error": "In our tests on 61 crystals, our DFT code and VASP agreed within 0.05 eV on a centre and 1 point on a share nine times in ten, but another choice of orbitals often changes a share by 10 to 60% of itself, and typically moves a centre by 0.1 eV, or by 0.3 for an early metal's d and 0.7 for a metal's p."}, "notes": ["Our DFT code projects the states on free atoms' orbitals, made orthogonal by Löwdin's method, and our own script averages over energy, so counts and shares are approximate.", "A shell's centre is the mean energy of the middle 80% of its filled states, over all its element's atoms, and its marks are the means around their 10% and 90% points. Its count includes its share of the bonds, so a formally empty shell has one too.", "In our tests against measurement (in arXiv:1505.05245 and arXiv:2007.11150), r²SCAN put the d states of Zn and Cd 1.6 to 3.2 eV too high.", "The shares of the highest filled and the lowest empty state are means over any states that are degenerate with them. Those within 0.3 eV can differ, since a flatter band nearby can outweigh that state.", "The rest of the states lies in shells that aren't named, such as most elements' outer s, or in no orbital, as between the atoms. Most metals' empty p shells aren't projected on, so their neighbours' counts and shares take in part of that weight.", "The d shell of La is wide enough to take in part of the neighbours' states, so its weight in the filled states can be too high.", "The f shell of La is empty in the free atom, so its count is mixed in from other states, and its weight in the filled states depends much on the projection.", "r²SCAN puts the empty f levels of La too low, so their share of the lowest empty states can be too high.", "These states are calculated without spin–orbit coupling, which would split Au 5d, and could mix or swap the make-up of the band edges.", "The remaining notes are on the crystal's structure and ground state.", "The ground state's two gaps alone don't show whether spin–orbit coupling has inverted the bands."], "caution": "The crystal's structure or ground state is in some doubt; see the notes after the results.", "structure": {"cell": {"a": 4.189, "c": 6.857}, "sites": [["La", "1a", 0, 0, 0], ["Au", "1b", "1/3", "2/3", 0.3318], ["Zn", "1c", "2/3", "1/3", 0.6159], ["P", "1b", "1/3", "2/3", 0.7302], ["P", "1c", "2/3", "1/3", 0.2534]], "relaxed_in": "r²SCAN", "starting_structure": "a calculated one, made by putting other elements into a structure from the Materials Project or the Crystallography Open Database and relaxing it with the learned potential PET-OMat"}, "values": {"filled_shells": {"La 5d": {"electrons_per_atom": 2.1, "centre_eV": null, "lower_mark_eV": null, "upper_mark_eV": -1.4}, "La 4f": {"electrons_per_atom": 0.2, "centre_eV": -2.4, "lower_mark_eV": -6.1, "upper_mark_eV": -0.8}, "Au 5d": {"electrons_per_atom": 9.6, "centre_eV": -5.35, "lower_mark_eV": -6.7, "upper_mark_eV": -2.9}, "Zn 3d": {"electrons_per_atom": 10.0, "centre_eV": -8.13, "lower_mark_eV": -8.3, "upper_mark_eV": -7.8}, "P 3p": {"electrons_per_atom": 4.1, "centre_eV": -3.74, "lower_mark_eV": -6.7, "upper_mark_eV": -1.5}}, "shares_within_0.3_eV_of_the_valence_band_top_percent": {"P 3p": 49, "Au 5d": 20, "La 5d": 15, "La 4f": 11, "the rest": 5}, "shares_within_0.3_eV_of_the_conduction_band_bottom_percent": {"La 5d": 46, "P 3p": 13, "La 4f": 7, "Au 5d": 5, "the rest": 29}, "shares_of_the_highest_filled_state_percent": {"P 3p": 52, "Au 5d": 20, "La 4f": 15, "La 5d": 9, "the rest": 3}, "shares_of_the_lowest_empty_state_percent": {"La 5d": 65, "P 3p": 9, "Au 5d": 6, "La 4f": 4, "the rest": 16}}, "ground_state": {"method": "r²SCAN", "program": "our DFT code", "energy_above_hull_meV_per_atom": 36, "magnetic_order": "none"}, "notes_on_the_results": {"notes": ["Part of La 5d lies far down, among the s bands, which pull its lower mark down to −9.9 eV, and can pull its centre too, which comes out at −3.91 eV, so neither is given as a value.", "Energies are from the valence-band top, and states are counted down to −12 eV, or −17 for La 5d, Zn 3d and P 3p. A shell may have gaps between its marks, so its centre is a mean and needn't be a level. Weight in a distant band can pull a mark far out, and the centre too.", "The remaining notes are on the crystal's structure and ground state.", "In r²SCAN, a gap as narrow as this crystal's is often half the real one, or less."]}, "run_times": {"this_property": ["Our DFT code, r²SCAN single point with density of states (5 atoms, 320 k-points, 1,800-point k-mesh for the density of states): 24 s on 4 vCPUs (AMD EPYC)."]}}